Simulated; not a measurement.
{"formula": "NaSr2CrF8", "space_group": "P2_1/c", "property": "effective masses", "method": {"name": "r²SCAN+U without spin–orbit coupling or phonons, as the bare bands' conductivity masses, averaged over each edge's carriers at 300 K", "program": "The DFT code and BoltzTraP2 26.3.1"}, "notes": ["A carrier's mass is the harmonic mean over directions.", "The distance to the next band is the least at one k-point, among the states within 0.1 eV of the edge.", "A density-of-states mass is that of one band with both spins which would hold as many carriers.", "The moments are held in their order, which a real crystal may have lost at 300 K. Another order, even of nearly the same energy, can halve or double a heavy mass.", "Values are capped at 50 mₑ. A heavier mass is only rough, and the interpolation's noise can make it far too light.", "These masses can depend strongly on the U, and with the same U two codes differed by a quarter in one of our tests. Real carriers in such a crystal may hop as small polarons, which are left out.", "Coordinates of k are in the reciprocal axes of the conventional cell.", "The remaining notes are on the crystal's structure and ground state.", "In our tests on five chlorides and bromides, the gap in r²SCAN with a U was up to 1.5 eV too narrow. We have tested no fluoride, whose gap may be several eV too narrow.", "r²SCAN+U can choose the wrong magnetic order, or give one to a crystal that really has none."], "caution": "Some of these results are doubtful; see the notes after them.", "values": {"electron_mass_mₑ": 37, "electron_masses_by_direction_mₑ": {"along b": 26, "at 8° from the normal to the bc plane": 38, "at 8° from c": "over 50"}, "electron_density_of_states_mass_mₑ": 8.7, "effective_density_of_conduction_states_at_300_K_per_cm3": 6.5e+20, "conduction_bottom_at": "zone-boundary point k = (0.5, 0, 0)", "distance_to_the_next_conduction_band_of_its_spin_eV": 0.0, "distance_to_the_conduction_bottom_of_the_other_spin_eV": 0.86, "hole_mass_mₑ": "over 50", "hole_masses_by_direction_mₑ": {"at 27° from [101]": "over 50", "along b": "over 50", "at 10° from [10−1]": "over 50"}, "hole_density_of_states_mass_mₑ": 20, "effective_density_of_valence_states_at_300_K_per_cm3": 2.3e+21, "valence_top_at": "Γ", "distance_to_the_next_valence_band_of_its_spin_eV": 0.0, "distance_to_the_valence_top_of_the_other_spin_eV": 1.92}, "structure": {"cell": {"a": 7.721, "b": 6.271, "c": 14.796, "beta": 112.21}, "sites": [["Na", "4e", 0.1392, 0.168, 0.4403], ["Sr", "4e", 0.0983, 0.2197, 0.1977], ["Sr", "4e", 0.4158, 0.6517, 0.356], ["Cr", "4e", 0.3059, 0.7195, 0.0975], ["F", "4e", 0.0807, 0.6951, 0.9844], ["F", "4e", 0.1449, 0.0582, 0.8449], ["F", "4e", 0.1735, 0.6224, 0.1778], ["F", "4e", 0.1861, 0.5578, 0.8271], ["F", "4e", 0.2529, 0.0134, 0.1098], ["F", "4e", 0.3547, 0.0709, 0.5828], ["F", "4e", 0.4534, 0.6874, 0.5282], ["F", "4e", 0.4719, 0.2375, 0.784]], "relaxed_in": "r²SCAN+U (U = 1 eV on Cr)", "starting_structure": "a measured one from the Crystallography Open Database"}, "ground_state": {"method": "r²SCAN+U", "program": "dft", "energy_above_hull_meV_per_atom": 0, "magnetic_order": "ferromagnetic", "kind_of_order_is_decided_in_this_method": false}, "notes_on_the_results": {"notes": ["Electrons, whose edge lies at the zone-boundary point k = (0.5, 0, 0): 25.5 mₑ along b, 38.0 at 8° from the normal to the bc plane and 67 at 8° from c, with a harmonic mean of 37.2. Their density-of-states mass, that of one band with both spins which would hold as many carriers as all their valleys do, is 8.73 mₑ. At the edge's own wavevector, the next band of its spin lies 0.05 eV higher. Among the states within 0.1 eV of the edge, that vertical distance falls to zero. The other spin's edge lies about 0.86 eV higher.", "The valence band comes within 0.02 eV of its top at the zone-boundary point k = (0.5, 0, 0) too.", "Holes, whose edge lies at Γ: 62 mₑ at 27° from [101], 78 along b and 670 at 10° from [10−1], with a harmonic mean of 99. Their band comes within 0.02 eV of that edge at the zone-boundary point k = (0.5, 0, 0), where the gap counts as direct. Their density-of-states mass, that of one band with both spins which would hold as many carriers as all their valleys do, is 20.5 mₑ. At the edge's own wavevector, the next band of its spin lies 0.03 eV lower. Among the states within 0.1 eV of the edge, that vertical distance falls to zero. The other spin's edge lies about 1.92 eV lower.", "The interpolation failed our checks on a uniform k-mesh of 105 points, so these masses are from one of 252, with any finer points near the band edges.", "The remaining notes are on the crystal's structure and ground state.", "The magnetic order is undecided, since the lowest states are too close to rank with confidence.", "The gap depends on the order: in r²SCAN+U and on the same k-points, another state, with opposed spins and no net moment, has a gap that is 0.07 eV wider."], "on_the_method": {"known_error": "We have no test on magnets or on bands as narrow as its electrons' and holes', whose masses depend strongly on the functional and the U, and whose real carriers often hop as small polarons."}}, "run_times": {"this_property": ["r²SCAN+U single point with band energies, 13 runs (48 atoms, 60 k-points, spin-polarised): from 88 s (bands at 45 k-points) to 4.2 min (bands at 160 k-points) on 16 vCPUs (AMD EPYC), summing to 39 min.", "BoltzTraP2, band interpolation and Boltzmann transport, 2 runs (48 atoms, 20 bands): 4 s (342 irreducible k-points) and 5 s (45 irreducible k-points) on 4 vCPUs.", "Together these used 11 vCPU-hours."]}}